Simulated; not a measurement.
{"subject": "Diffusion of one Ru adatom at a close-packed step of Rh(100)", "series": ["Adatoms at a close-packed step of Rh(100), in which the adatom changes", "Ru adatoms at a close-packed step of metals' fcc (100) faces, in which the substrate's metal changes"], "substrate": "The cell has Rh₈₀ and one adatom, in 10.69 × 12.25 Å at 84°, and is 23.4 Å high. It was cut from the fcc crystal (a = 3.780 Å in PBEsol), with close-packed rows along x, and its lowest 40 atoms are held. The slab is the vicinal (9 1 1) face, whose straight steps have no kinks and lie only four or five rows apart. The clean slab was relaxed in each semilocal method, also from one random shake, which found nothing lower by over 0.02 eV. No other reconstruction was tried, whatever the real face does.", "method": {"PBEsol": "Plane-wave PAW in the DFT code, with a cutoff of 420 eV (the middle of a smooth one), 3 × 3 k-points centred on Γ, Gaussian smearing of 0.15 eV extrapolated to zero, and a dipole correction. Spin is collinear, with a free moment. Each site and saddle is converged to 0.03 eV/Å on DFT's own forces, and each saddle's DFT curvature along its path is negative or nearly zero, unless a doubt says otherwise. Forces had an SCF tolerance of 1e-6 eV an atom, which is looser than the default. Each energy had the default, and the program's search for lower electronic states. In a magnetic slab that search keeps the order of the slab's moments.", "r²SCAN+rVV10": "Converged in the same way at its own lattice constant (+0.2%), with a cutoff of 450 eV. Its points began at PBEsol's, and it had no search of its own for other sites or paths.", "RPBE": "Converged in the same way at its own lattice constant (+1.9%), with a cutoff of 420 eV. Its points began at PBEsol's, and it had no search of its own for other sites or paths.", "search": "The learned potential PET-MAD-S v1.6.0, corrected to this case's 29 PBEsol points, proposed the structures. From 23 unlike places it found 4 sites and traced 6 paths between sites, and 1 exchange with one surface atom, of which DFT followed the lowest if it came within about 0.6 eV of the hops. Every energy here is DFT's, but which sites a saddle joins, and the stability of each point in other directions, rest on that corrected potential.", "left_out": "The energies have no zero-point or thermal part, and no spin–orbit coupling. The cell is neutral, and the surface has no defects but those named."}, "known_errors": ["Against 5 measured barriers along steps, r²SCAN+rVV10's median error is 35% (0.27 eV), and against 10 measured Ehrlich–Schwoebel barriers it is 0.15 eV (120% of their mean size), with 0.68 eV the worst. PBEsol's are 39% and 136%, and RPBE's 30% and 98%. Always guessing the median measured value would err by 18% and 0.05 eV (44%), so both miss our marks. It was noticed afterwards that one measured descent probably counts from a trap at the step's brink. Counted so, r²SCAN+rVV10's median error falls to 0.10 eV (85%), which still misses. Real steps have kinks, at which descent can be easier. On flat faces, mostly of metals, r²SCAN+rVV10's barriers have a median error of 26% against 87 measurements, which misses our mark of 20%.", "Against 26 measured adsorption energies of metal atoms, nearly all on metals, r²SCAN+rVV10's median error is 26% (0.53 eV; always guessing the measured median gives 15%), and it binds too strongly in 21. That misses our mark of 10%.", "A harder search from other starts, begun on another potential, was made for 7 random cases of this sort (1 slower one had not ended, and may do worse). It changed none of 27 barriers by over 0.03 eV, and 1 more had a value in only one of the searches. Rearranged structures are only met by chance, and it met one over 0.1 eV below the usual search's lowest in none of those cases.", "In 4 random cases at steps, one more layer with a finer k-mesh and more vacuum changed barriers by a mean of 0.02 eV (4% of their mean size) and at most 0.05 eV, and adsorption energies by a mean of 0.01 eV (1% or less of their mean size) and at most 0.01 eV. It changed one case's Ehrlich–Schwoebel barriers by more, from +0.09 to -0.06 eV by a hop, and from -0.07 to -0.16 by exchange. Wider terraces weren't tried. "], "meanings": "An adsorption energy is from the clean slab and the free atom, and is negative where the atom binds. The terrace's hop runs along the step, between the first and second rows behind the edge's own. A barrier for descending counts from the lowest site at the brink, or from the terrace's if the brink has none. An Ehrlich–Schwoebel barrier is the descent's saddle less that of the terrace's hop. In an exchange the adatom takes the place of an atom of the edge, and pushes it out to the step's foot. Exchange on the terrace and along the foot isn't covered, though on some (100) faces it is the terrace's easier move.", "doubts": ["Some of these results are doubtful; see the notes after them."], "energies_eV": {"barrier for hopping on the terrace": {"PBEsol": 1.156, "r²SCAN+rVV10": 1.062, "RPBE": 0.995}, "barrier for hopping along the step's foot": {"PBEsol": 0.942, "r²SCAN+rVV10": 0.789, "RPBE": 0.795}, "barrier for descending by a hop": {"PBEsol": 1.598, "r²SCAN+rVV10": 1.447, "RPBE": 1.288}, "Ehrlich–Schwoebel barrier, by a hop": {"PBEsol": 0.6, "r²SCAN+rVV10": 0.563, "RPBE": 0.434}, "barrier for descending by exchange": {"PBEsol": 0.877, "r²SCAN+rVV10": 0.929, "RPBE": 0.79}, "Ehrlich–Schwoebel barrier, by exchange": {"PBEsol": -0.121, "r²SCAN+rVV10": 0.046, "RPBE": -0.064}, "energy at the step's foot, from the terrace": {"PBEsol": -0.474, "r²SCAN+rVV10": -0.359, "RPBE": -0.327}, "adsorption energy at the step's foot": {"PBEsol": -6.805, "r²SCAN+rVV10": -5.917, "RPBE": -5.139}}, "agreement_between_methods": ["The barrier for hopping along the step's foot spans 0.153 eV among these 3 methods, or 18% of their mean size.", "They disagree on the sign of the Ehrlich–Schwoebel barrier, by exchange.", "The adsorption energy at the step's foot spans 1.666 eV among these 3 methods, or 28% of their mean size.", "Of descent by a hop and descent by exchange, descent by exchange is lower in PBEsol, r²SCAN+rVV10 and RPBE."], "rates_per_second": {"about": "At 25, 100, 250 and 400 °C, for crossing one copy of that saddle from the site that its barrier counts from, by transition-state theory with no tunnelling or recrossing. Every method takes PBEsol's prefactors, which treat the adatom alone, on a held slab, as a quantum harmonic oscillator. The prefactors haven't been checked against measurements, and an error of 0.1 eV in a barrier changes a rate 49-fold at 25 °C and 5.6-fold at 400 °C.", "hopping on the terrace": {"prefactor": "2.9e12, 2.9e12, 2.9e12, 2.9e12 (from vibrations of 3.8, 3.9 and 5.6 THz at the site, and 5.0 and 5.7 THz across the saddle)", "PBEsol": "8.3e-8, 7.0e-4, 2.1e1, 6.4e3", "r²SCAN+rVV10": "3.2e-6, 1.3e-2, 1.7e2, 3.2e4", "RPBE": "4.4e-5, 1.0e-1, 7.5e2, 1.0e5", "fastest_over_slowest": "5.3e2, 1.5e2, 36, 16"}, "hopping along the step's foot": {"prefactor": "6.0e12, 5.9e12, 5.9e12, 5.9e12 (from vibrations of 4.1, 4.1 and 5.8 THz at the site, and 2.9 and 5.7 THz across the saddle)", "PBEsol": "7.2e-4, 1.1e0, 5.0e3, 5.2e5", "r²SCAN+rVV10": "2.8e-1, 1.3e2, 1.5e5, 7.3e6", "RPBE": "2.2e-1, 1.1e2, 1.3e5, 6.6e6", "fastest_over_slowest": "3.9e2, 1.2e2, 30, 14"}, "descending by a hop": {"prefactor": "3.2e12, 3.2e12, 3.1e12, 3.1e12 (from vibrations of 3.5, 3.9 and 5.7 THz at the site, and 4.4 and 5.6 THz across the saddle)", "PBEsol": "3.1e-15, 8.3e-10, 1.3e-3, 3.4e0", "r²SCAN+rVV10": "1.1e-12, 9.0e-8, 3.6e-2, 4.6e1", "RPBE": "5.4e-10, 1.3e-5, 1.2e0, 7.2e2", "fastest_over_slowest": "1.7e5, 1.5e4, 9.7e2, 2.1e2"}, "descending by exchange": {"prefactor": "2.9e12, 2.9e12, 2.9e12, 2.9e12 (assumed to be that for hopping on the terrace, so these rates may be tenfold off or more)", "PBEsol": "4.3e-3, 4.1e0, 1.0e4, 7.8e5", "r²SCAN+rVV10": "5.7e-4, 8.2e-1, 3.2e3, 3.2e5", "RPBE": "1.3e-1, 6.2e1, 7.1e4, 3.5e6", "fastest_over_slowest": "2.2e2, 75, 22, 11"}}, "sites_and_saddles_in_PBEsol": {"terrace site": {"nearest_neighbours_A": "2 Rh at 2.42, 2 Rh at 2.44", "distance_beyond_the_edge's_row_A": -3.93, "height_over_the_edge's_row_A": 1.62, "most_displaced_atom_of_the_slab": "Rh, by 0.10 Å", "adatom's_Bader_charge_e": 0.15, "adatom's_Hirshfeld_moment_muB": 0.81, "cell's_moment_muB": 1.04, "change_in_the_work_function_eV": -0.29, "atoms_around_the_adatom_A": "Ru 0.00 0.00 0.00; Rh -1.37 1.54 -1.26; Rh 1.37 1.54 -1.26; Rh 1.36 -1.15 -1.67; Rh -1.36 -1.15 -1.67; Rh 0.00 0.47 -3.34"}, "saddle on the terrace": {"energy_over_the_terrace_site_eV": 1.156, "nearest_neighbours_A": "2 Rh at 2.26", "distance_beyond_the_edge's_row_A": -3.96, "height_over_the_edge's_row_A": 1.74, "most_displaced_atom_of_the_slab": "Rh, by 0.21 Å", "adatom's_Bader_charge_e": 0.16, "adatom's_Hirshfeld_moment_muB": 1.11, "cell's_moment_muB": 1.31, "change_in_the_work_function_eV": -0.32, "adatom's_rough_share_of_the_motion_along_the_path": 0.95, "atoms_around_the_adatom_A": "Ru 0.00 0.00 0.00; Rh 0.00 1.77 -1.41; Rh 0.00 -1.25 -1.89; Rh -2.66 -1.07 -1.82; Rh 2.66 -1.07 -1.82; Rh -2.67 1.58 -1.44; Rh 2.67 1.58 -1.44; Rh -1.33 0.51 -3.43; Rh 1.33 0.51 -3.43"}, "site at the brink": {"energy_over_the_terrace_site_eV": 0.159, "nearest_neighbours_A": "1 Rh at 2.43, 1 Rh at 2.44, 2 Rh at 2.46", "distance_beyond_the_edge's_row_A": -1.29, "height_over_the_edge's_row_A": 1.63, "most_displaced_atom_of_the_slab": "Rh, by 0.09 Å", "adatom's_Bader_charge_e": 0.13, "adatom's_Hirshfeld_moment_muB": 0.95, "cell's_moment_muB": 1.32, "change_in_the_work_function_eV": -0.3, "atoms_around_the_adatom_A": "Ru 0.00 0.00 0.00; Rh 1.36 -1.11 -1.69; Rh -1.36 -1.11 -1.69; Rh -1.37 1.52 -1.36; Rh 1.37 1.52 -1.36; Rh 0.00 0.50 -3.37"}, "saddle of the descent by a hop": {"energy_over_the_terrace_site_eV": 1.756, "nearest_neighbours_A": "2 Rh at 2.29", "distance_beyond_the_edge's_row_A": 0.8, "height_over_the_edge's_row_A": 1.65, "most_displaced_atom_of_the_slab": "Rh, by 0.15 Å", "adatom's_Bader_charge_e": 0.18, "adatom's_Hirshfeld_moment_muB": 1.8, "cell's_moment_muB": 1.91, "change_in_the_work_function_eV": -0.41, "adatom's_rough_share_of_the_motion_along_the_path": 0.97, "atoms_around_the_adatom_A": "Ru 0.00 0.00 0.00; Rh 1.47 -0.50 -1.68; Rh -1.46 -0.51 -1.69; Rh 0.00 1.13 -3.19; Rh 1.35 -3.12 -2.11; Rh -1.35 -3.12 -2.11; Rh 0.00 -1.55 -3.70"}, "saddle of the descent by exchange": {"energy_over_the_terrace_site_eV": 1.036, "nearest_neighbours_A": "1 Rh at 2.27, 1 Rh at 2.32, 1 Rh at 2.38, 1 Rh at 2.57", "distance_beyond_the_edge's_row_A": -0.97, "height_over_the_edge's_row_A": 1.02, "most_displaced_atom_of_the_slab": "Rh, by 0.88 Å", "adatom's_Bader_charge_e": 0.15, "adatom's_Hirshfeld_moment_muB": 0.0, "change_in_the_work_function_eV": -0.1, "adatom's_rough_share_of_the_motion_along_the_path": 0.33, "atoms_around_the_adatom_A": "Ru 0.00 0.00 0.00; Rh -1.23 1.85 -0.46; Rh -1.07 -1.70 -1.16; Rh 1.90 1.17 -0.82; Rh 1.74 -1.51 -1.15; Rh 0.36 0.09 -2.72; Rh -2.26 0.11 -2.75; Rh 0.38 2.76 -2.31; Rh -3.65 1.17 -0.84; Rh 0.38 -2.56 -3.21; Rh -3.65 -1.49 -1.22; Rh 3.08 0.10 -2.84"}, "site at the step's foot": {"energy_over_the_terrace_site_eV": -0.474, "nearest_neighbours_A": "2 Rh at 2.46, 2 Rh at 2.48, 1 Rh at 2.64", "distance_beyond_the_edge's_row_A": 2.69, "height_over_the_edge's_row_A": -0.14, "most_displaced_atom_of_the_slab": "Rh, by 0.09 Å", "adatom's_Bader_charge_e": 0.18, "adatom's_Hirshfeld_moment_muB": 0.57, "cell's_moment_muB": 0.69, "change_in_the_work_function_eV": -0.12, "atoms_around_the_adatom_A": "Ru 0.00 0.00 0.00; Rh 1.38 -1.04 -1.76; Rh -1.38 -1.04 -1.76; Rh -1.36 1.58 -1.35; Rh 1.36 1.58 -1.35; Rh 0.00 -2.62 -0.26; Rh 0.00 0.57 -3.44; Rh 2.69 -2.69 -0.25; Rh -2.69 -2.70 -0.25"}, "saddle along the step's foot": {"energy_over_the_terrace_site_eV": 0.468, "nearest_neighbours_A": "1 Rh at 2.35, 2 Rh at 2.54, 1 Rh at 2.59", "distance_beyond_the_edge's_row_A": 2.3, "height_over_the_edge's_row_A": 0.23, "most_displaced_atom_of_the_slab": "Rh, by 0.22 Å", "adatom's_Bader_charge_e": 0.18, "adatom's_Hirshfeld_moment_muB": 1.18, "cell's_moment_muB": 1.5, "change_in_the_work_function_eV": -0.13, "adatom's_rough_share_of_the_motion_along_the_path": 0.94, "atoms_around_the_adatom_A": "Ru 0.00 0.00 0.00; Rh -0.07 -0.63 -2.26; Rh 1.26 -2.14 -0.54; Rh -0.07 1.96 -1.62; Rh -1.39 -2.12 -0.53; Rh 2.62 -0.56 -2.06; Rh -2.77 -0.56 -2.07; Rh 2.61 2.05 -1.72; Rh -2.75 2.04 -1.72; Rh 1.28 1.02 -3.75; Rh -0.07 -3.26 -2.54; Rh -1.43 1.02 -3.76"}}, "clean_surface": {"work_function_eV": {"PBEsol": 5.1, "r²SCAN+rVV10": 5.05, "RPBE": 4.79}, "largest_Hirshfeld_moment_of_an_atom_muB": {"PBEsol": 0.0, "r²SCAN+rVV10": 0.63, "RPBE": 0.0}}, "free_atom": {"moment_muB": {"PBEsol": 4.0, "r²SCAN+rVV10": 4.0, "RPBE": 4.0}}, "notes_on_the_results": {"doubts": ["For the terrace site, saddle on the terrace, site at the brink, saddle of the descent by a hop, saddle of the descent by exchange, site at the step's foot, saddle along the step's foot and clean slab, the program warned in r²SCAN+rVV10 that it couldn't confirm the electronic state as the lowest.", "The methods give the adatom unlike spins at its lowest site, with 0.6 μB in PBEsol, 1.9 μB in r²SCAN+rVV10 and 1.2 μB in RPBE.", "The clean slab is magnetic in r²SCAN+rVV10 (up to 0.63 μB on an atom), but not in PBEsol and RPBE. That magnetism may be an error of the functional, which its values then carry."]}, "run_times": ["r²SCAN+rVV10 relaxation of a bulk metal in the DFT code (1 atoms): 9 s on 8 vCPUs (AMD EPYC).", "r²SCAN+rVV10 relaxation of a clean slab (80 atoms): 2,379 s on 16 vCPUs (AMD EPYC).", "PBEsol relaxation of a bulk metal in the DFT code (1 atoms): 8 s on 8 vCPUs (AMD EPYC).", "PBEsol relaxation of a clean slab, 2 runs (80 atoms): 96 to 329 s each on 16 vCPUs (AMD EPYC).", "search for sites and paths on the learned potential PET-MAD-S v1.6.0 (81 atoms): 422 s on 8 vCPUs (AMD EPYC).", "PBEsol single points that steer the search in the DFT code, 6 runs (81 atoms): 123 to 594 s each on 16 vCPUs (AMD EPYC, AMD EPYC 9755, Intel Xeon).", "search for sites and paths on the learned potential PET-MAD-S v1.6.0, corrected to the DFT points so far, 3 runs (81 atoms): 242 to 670 s each on 8 vCPUs (AMD EPYC).", "PBEsol points that settle a minimum, and its search for lower states, in the DFT code, 3 runs (81 atoms): 394 to 1,021 s each on 16 vCPUs (AMD EPYC, AMD EPYC 9755).", "PBEsol points that settle a saddle, and its search for lower states, in the DFT code, 4 runs (81 atoms): 547 to 1,409 s each on 16 vCPUs (AMD EPYC, AMD EPYC 9755, AMD EPYC 9R45, Intel Xeon).", "PBEsol single point of a clean slab, with the search for lower states, in the DFT code (80 atoms): 294 s on 16 vCPUs (AMD EPYC).", "PBEsol states of a free atom in the DFT code (1 atoms): 14 s on 8 vCPUs (AMD EPYC).", "PBEsol single points for the adatom's vibrations in the DFT code, 6 runs (81 atoms): 560 to 2,040 s each on 16 vCPUs (AMD EPYC, Intel Xeon).", "r²SCAN+rVV10 single point of a clean slab, with the search for lower states, in the DFT code (80 atoms): 3,438 s on 16 vCPUs (AMD EPYC).", "r²SCAN+rVV10 states of a free atom in the DFT code (1 atoms): 40 s on 8 vCPUs (AMD EPYC).", "r²SCAN+rVV10 points that settle a minimum, and its search for lower states, in the DFT code, 3 runs (81 atoms): 2,047 to 15,741 s each on 16 vCPUs (AMD EPYC, Intel Xeon).", "r²SCAN+rVV10 points that settle a saddle, and its search for lower states, in the DFT code, 4 runs (81 atoms): 2,598 to 7,645 s each on 16 vCPUs (AMD EPYC, Intel Xeon).", "RPBE relaxation of a bulk metal in the DFT code (1 atoms): 8 s on 8 vCPUs (AMD EPYC).", "RPBE relaxation of a clean slab, 2 runs (80 atoms): 199 to 441 s each on 16 vCPUs (AMD EPYC).", "RPBE single point of a clean slab, with the search for lower states, in the DFT code (80 atoms): 369 s on 16 vCPUs (AMD EPYC).", "RPBE states of a free atom in the DFT code (1 atoms): 16 s on 8 vCPUs (AMD EPYC).", "RPBE points that settle a minimum, and its search for lower states, in the DFT code, 3 runs (81 atoms): 536 to 919 s each on 16 vCPUs (Intel Xeon).", "RPBE points that settle a saddle, and its search for lower states, in the DFT code, 4 runs (81 atoms): 522 to 1,024 s each on 16 vCPUs (AMD EPYC, AMD EPYC 9R45, Intel Xeon)."]}